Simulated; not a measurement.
{"formula": "NbW5", "space_group": "Cmmm", "property": "Bader charges", "method": {"name": "r²SCAN, with Bader's analysis of the density", "program": "our DFT code", "known_error": "In our tests on over 100 crystals, our DFT code's and VASP's mean charges of an element differed by 0.01 e in the median, and by about 0.3 e at most, in perchlorates, where our DFT code's match a calculation with all the electrons."}, "notes": ["Sites are numbered by element in the order of the structure's list, and are given only where an element's atoms differ by 0.05 e or more.", "A Bader charge is not an oxidation state: in a salt it's usually smaller, and in an alloy it also counts how the atoms share the space.", "Our own script averages the atoms' charges, and gives any maximum of the density on a bond between two like atoms of a non-metal or metalloid to those atoms.", "Electrons between the atoms, as in an electride, count as an atom's unless the density has a maximum there.", "The values leave out spin–orbit coupling."], "caution": "The crystal's structure or ground state is in some doubt; see the notes after the results.", "values": {"mean_charges_e": {"Nb": 0.8, "W": -0.16}, "charges_of_unlike_sites_e": {"W1": -0.31, "W2": -0.07, "W3": -0.17}, "mean_basin_volumes_Å3": {"Nb": 13.5, "W": 16.7}}, "structure": {"cell": {"a": 4.51, "b": 13.528, "c": 3.183}, "sites": [["Nb", "2a", 0, 0, 0], ["W", "2c", 0.5, 0, 0.5], ["W", "4i", 0, 0.3327, 0], ["W", "4j", 0, 0.1688, 0.5]], "relaxed_in": "r²SCAN", "starting_structure": "a calculated one from the Open Quantum Materials Database"}, "ground_state": {"method": "r²SCAN", "program": "our DFT code", "energy_above_hull_meV_per_atom": 9, "magnetic_order": "none"}, "notes_on_the_results": {"notes": ["The remaining notes are on the crystal's structure and ground state.", "The crystal lies 9 meV per atom above another structure of this formula, one from Alexandria in space group Cmmm too but with its atoms arranged differently."]}, "run_times": {"this_property": ["Our DFT code, r²SCAN single point with Bader charges (6 atoms, 936 k-points): 34 s on 4 vCPUs (AMD EPYC)."]}}